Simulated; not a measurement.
{"formula": "CaAgAu2Zn4", "space_group": "R-3m", "property": "Bader charges", "method": {"name": "r²SCAN, with Bader's analysis of the density", "program": "our DFT code", "known_error": "In our tests on over 100 crystals, our DFT code's and VASP's mean charges of an element differed by 0.01 e in the median, and by about 0.3 e at most, in perchlorates, where our DFT code's match a calculation with all the electrons."}, "notes": ["Sites are numbered by element in the order of the structure's list, and are given only where an element's atoms differ by 0.05 e or more.", "A Bader charge is not an oxidation state: in a salt it's usually smaller, and in an alloy it also counts how the atoms share the space.", "Our own script averages the atoms' charges, and gives any maximum of the density on a bond between two like atoms of a non-metal or metalloid to those atoms.", "Electrons between the atoms, as in an electride, count as an atom's unless the density has a maximum there.", "The values leave out spin–orbit coupling."], "structure": {"cell": {"a": 4.352, "c": 26.761}, "sites": [["Ca", "3a", 0, 0, 0], ["Ag", "3b", 0, 0, 0.5], ["Au", "6c", 0, 0, 0.2488], ["Zn", "6c", 0, 0, 0.1272], ["Zn", "6c", 0, 0, 0.4028]], "relaxed_in": "r²SCAN", "starting_structure": "a calculated one from the Alexandria database"}, "values": {"mean_charges_e": {"Ca": 1.44, "Ag": -0.26, "Au": -1.05, "Zn": 0.23}, "charges_of_unlike_sites_e": {"Zn1": 0.37, "Zn2": 0.1}, "mean_basin_volumes_Å3": {"Ca": 14.4, "Ag": 18.3, "Au": 26.1, "Zn": 15.4}}, "ground_state": {"method": "r²SCAN", "program": "our DFT code", "energy_above_hull_meV_per_atom": 115, "magnetic_order": "none"}, "run_times": {"this_property": ["Our DFT code, r²SCAN single point with Bader charges (8 atoms, 722 k-points): 36 s on 4 vCPUs (Intel Xeon)."]}}